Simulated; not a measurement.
{"formula": "Rb2CuHgBr6", "space_group": "P2_1/c", "property": "altermagnetism and spin splitting", "method": {"name": "r²SCAN+U+rVV10 (U = 3 eV on Cu)", "program": "dft", "known_error": "Its classing of a given order agreed with a second analysis for all 137 antiferromagnets in our tests, so it is as sure as the calculated order and structure."}, "notes": ["The values leave out spin–orbit coupling.", "The remaining notes are on the crystal's structure and ground state.", "In our tests on five chlorides and bromides, the gap in r²SCAN with a U was up to 1.5 eV too narrow.", "r²SCAN+U+rVV10 can choose the wrong magnetic order, or give one to a crystal that really has none."], "values": {"is_altermagnet": false, "largest_spin_moment_within_a_sphere_μB": 0.43, "best_other_order_less_best_altermagnet_meV_per_magnetic_atom": -9.5}, "structure": {"cell": {"a": 7.95, "b": 7.326, "c": 13.062, "beta": 124.39}, "sites": [["Rb", "4e", 0.2386, -0.0219, 0.7474], ["Cu", "2a", 0, 0, 0], ["Hg", "2d", 0.5, 0, 0.5], ["Br", "4e", 0.1695, 0.5012, 0.7244], ["Br", "4e", 0.2086, 0.2403, 0.5192], ["Br", "4e", 0.3366, 0.7309, 0.5297]], "relaxed_in": "r²SCAN+U+rVV10 (U = 3 eV on Cu)", "starting_structure": "a calculated one from the Alexandria database"}, "ground_state": {"method": "r²SCAN+U+rVV10", "program": "dft", "energy_above_hull_meV_per_atom": 11, "magnetic_order": "antiferromagnetic"}, "notes_on_the_results": {"notes": ["In the calculated order, spins are parallel out to 7.33 Å, and opposed in all of the Cu–Cu pairs at 7.49 Å and in none at 7.79 Å. The real crystal's pattern can be another.", "It isn't an altermagnet, since a translation takes one spin's atoms to the other's, which makes the two spins' bands the same at every k-point. Of the orders that were searched, the best altermagnet lies 9.5 meV per Cu higher. That compares the best order of each sort on the structure and k-points of the search's rougher runs, and so leaves out what each gains by relaxing."]}}